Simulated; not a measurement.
{"formula": "MnSn5Cl12", "space_group": "C2/m", "property": "Mössbauer parameters", "of": {"nucleus": "119Sn"}, "method": {"name": "r²SCAN+rVV10", "program": "dft", "known_error": "In our tests its isomer shifts missed 27 measured ones by 0.12 mm/s on average, and its splittings were typically a quarter off, and too large for tin(II)."}, "notes": ["The parameters are for atoms at rest. Velocities are for the γ ray of 23.87 keV. They are calculated without the U, on the structure and in the magnetic order that r²SCAN+U+rVV10 gave. The splitting has the sign of eQVzz, for the excited level's tabulated quadrupole moment Q of −132 mb (Stone, IAEA, INDC(NDS)-0833, 2021). A site's number counts its element's sites in the structure's order.", "The hyperfine field rests on the calculated magnetic order, leaves out its orbital and dipolar parts, and isn't given as a value. At Sb in Pd₂MnSb it was 15% too large (Phys. Rev. C 13, OSTI 7362589).", "The isomer shift is against CaSnO₃ or SnO₂, from the density at the nucleus by a straight line that is fitted to the measured shifts of 27 sites. How well it ranks similar crystals hasn't been tested.", "Spin–orbit coupling is left out, which can move the gradients at and beside Sn. In our tests it moved some heavy elements' by next to nothing, and Bi's in Bi₂Se₃ by over half.", "The gradients are those of the magnetic state, whose order, uneven filling of the orbitals or slight distortion can give a site a gradient or an asymmetry that the structure's symmetry forbids.", "The remaining notes are on the crystal's structure and ground state.", "In our tests on five chlorides and bromides, the gap in r²SCAN with a U was up to 1.5 eV too narrow.", "r²SCAN+U+rVV10 can choose the wrong magnetic order, or give one to a crystal that really has none."], "caution": "The crystal's structure or ground state is in some doubt; see the notes after the results.", "structure": {"cell": {"a": 7.184, "b": 12.442, "c": 11.612, "beta": 101.93}, "sites": [["Mn", "2a", 0, 0, 0], ["Sn", "2d", 0, 0.5, 0.5], ["Sn", "4g", 0, 0.3333, 0], ["Sn", "4h", 0, 0.1677, 0.5], ["Cl", "4i", 0.1187, 0, 0.3698], ["Cl", "4i", 0.2615, 0, 0.8791], ["Cl", "8j", 0.1916, 0.1509, 0.1219], ["Cl", "8j", 0.1231, 0.3358, 0.3616]], "relaxed_in": "r²SCAN+U+rVV10 (U = 1.7 eV on Mn)", "starting_structure": "a calculated one from the Alexandria database"}, "values": {"sites": {"Sn1": {"isomer_shift_mm_per_s": 4.42, "quadrupole_splitting_mm_per_s": -0.25, "Vzz_1e21_V_per_m2": 2.95, "asymmetry": 0.19, "Vzz_axis": "at 52° to its shortest bond (to Cl)", "contact_hyperfine_field_T": null}, "Sn2": {"isomer_shift_mm_per_s": 4.37, "quadrupole_splitting_mm_per_s": -0.41, "Vzz_1e21_V_per_m2": 4.97, "asymmetry": 0.03, "Vzz_axis": "at 61° to its shortest bond (to Cl)", "contact_hyperfine_field_T": null}, "Sn3": {"isomer_shift_mm_per_s": 4.41, "quadrupole_splitting_mm_per_s": -0.25, "Vzz_1e21_V_per_m2": 3.04, "asymmetry": 0.13, "Vzz_axis": "at 56° to its shortest bond (to Cl)", "contact_hyperfine_field_T": null}}, "mean_isomer_shift_mm_per_s": 4.4}, "ground_state": {"method": "r²SCAN+U+rVV10", "program": "dft", "energy_above_hull_meV_per_atom": 88, "magnetic_order": "ferromagnetic", "kind_of_order_is_decided_in_this_method": false}, "notes_on_the_results": {"notes": ["At Sn1 the calculation gives a contact hyperfine field of +0.1 T, counted as positive along the crystal's net spin moment.", "At Sn2 the calculation gives a contact hyperfine field of +6.1 T, counted as positive along the crystal's net spin moment.", "At Sn3 the calculation gives a contact hyperfine field of +0.1 T, counted as positive along the crystal's net spin moment.", "By Löwdin's projections, Sn1's valence shell holds 1.98 s and 1.30 p electrons, of which the p orbital along the axis of Vzz holds 0.40 electrons, and the two across it 0.45 each on average; Sn2's valence shell holds 1.98 s and 1.28 p electrons, of which the p orbital along the axis of Vzz holds 0.38 electrons, and the two across it 0.45 each on average; Sn3's valence shell holds 1.98 s and 1.30 p electrons, of which the p orbital along the axis of Vzz holds 0.40 electrons, and the two across it 0.45 each on average. These counts move charge from anions to cations, so they compare only between sites with like neighbours, and to about 0.03 electron. In our tests an imbalance of under 0.2 electron followed the gradient poorly. In a few test crystals an s electron was worth about +3.6 mm/s of shift, and a p electron −0.4.", "The remaining notes are on the crystal's structure and ground state.", "The magnetic order is undecided, since the lowest states are too close to rank with confidence. The spins lie 7.2 Å or more apart and hardly couple, so they would be paramagnetic at all but the lowest temperatures."]}, "run_times": {"this_property": ["r²SCAN+rVV10 single point, 2 runs (18 atoms, spin-polarised): 13 s (24 k-points) and 16 s (81 k-points) on 16 vCPUs (Intel Xeon).", "r²SCAN+rVV10 single point with electric field gradients (18 atoms, 81 k-points, spin-polarised): 58 s on 16 vCPUs (Intel Xeon).", "r²SCAN+rVV10 single point (18 atoms, 81 k-points, spin-polarised): 61 s on 16 vCPUs (Intel Xeon).", "Together these used 39 vCPU-minutes."]}}